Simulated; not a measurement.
{"series": "Responses to fields and strains: GaN with 8 B on cation sites, in a cell of 48 formula units, as a film", "what_changes": "the strain", "about": "These values are gathered from the members' own records, and the series may have further members that aren't given here. A pair of members is compared in the methods that have both. The methods disagree on it if two put it in opposite orders, each by more than any stated margin, and it's otherwise too close to tell if one is within that margin. Signs are counted likewise. A percentage is null where the mean size is within the margin. Agreement between methods doesn't show that they're right.", "quantities": [{"quantity": "the wurtzite phase's static permittivity along c", "methods_and_checks": ["DFT, for one domain at 0 K, from structures that the learned potential PET-MAD proposed. Each functional has its own relaxations. Against measurements, the static permittivity of stress-free cells in r²SCAN+rVV10 had errors of +0 to +1% (2 values) in GaN."], "members": [{"member": "-3%", "r²SCAN+rVV10": 11.32, "r²SCAN": 11.42, "PBEsol": 11.84, "LDA": 11.46}, {"member": "-2%", "r²SCAN+rVV10": 11.41, "r²SCAN": 11.47, "PBEsol": 12.0, "LDA": 11.68}, {"member": "-1%", "r²SCAN+rVV10": 11.56, "r²SCAN": 11.58, "PBEsol": 12.27, "LDA": 12.14}, {"member": "0%", "r²SCAN+rVV10": 11.84, "r²SCAN": 11.77, "PBEsol": 12.88, "LDA": 13.45}, {"member": "1%", "note": "Its own record lists a doubt. The wurtzite phase's ions don't respond linearly to fields of ±1 MV/cm in r²SCAN+rVV10, so its linear values may hold only for much smaller ones. The wurtzite phase's ions don't respond linearly to strains of ±0.5% in r²SCAN+rVV10, so its linear values may hold only for much smaller ones.", "r²SCAN+rVV10": 13.85, "r²SCAN": 12.14, "PBEsol": 12.25, "LDA": 11.43}, {"member": "2%", "r²SCAN+rVV10": 11.06, "r²SCAN": 11.12, "PBEsol": 11.68, "LDA": 11.28}, {"member": "3%", "r²SCAN+rVV10": 11.09, "r²SCAN": 11.16, "PBEsol": 11.72, "LDA": 11.25}], "agreement": {"margin": 0.05, "all methods": {"on_each_member's_sign": {"agree": 7, "disagree": 0}, "on_each_pair's_order": {"agree": 15, "disagree": 3, "too_close_to_tell": 3}}, "r²SCAN against r²SCAN+rVV10": {"on_each_member's_sign": {"agree": 7, "disagree": 0}, "on_each_pair's_order": {"agree": 19, "disagree": 0, "too_close_to_tell": 2}, "mean_difference": -0.21, "mean_absolute_difference_as_percent_of_the_mean_size": 2.5, "mean_absolute_difference_in_changes_between_members_as_percent_of_their_mean_size": 56.9}, "PBEsol against r²SCAN+rVV10": {"on_each_member's_sign": {"agree": 7, "disagree": 0}, "on_each_pair's_order": {"agree": 18, "disagree": 1, "too_close_to_tell": 2}, "mean_difference": 0.359, "mean_absolute_difference_as_percent_of_the_mean_size": 7.0, "mean_absolute_difference_in_changes_between_members_as_percent_of_their_mean_size": 82.5}, "LDA against r²SCAN+rVV10": {"on_each_member's_sign": {"agree": 7, "disagree": 0}, "on_each_pair's_order": {"agree": 16, "disagree": 3, "too_close_to_tell": 2}, "mean_difference": 0.08, "mean_absolute_difference_as_percent_of_the_mean_size": 6.6, "mean_absolute_difference_in_changes_between_members_as_percent_of_their_mean_size": 129.4}}}, {"quantity": "the wurtzite phase's e33, in C/m²", "methods_and_checks": ["DFT, for one domain at 0 K, from structures that the learned potential PET-MAD proposed. Each functional has its own relaxations. This quantity wasn't checked against measurements in GaN."], "members": [{"member": "-3%", "r²SCAN+rVV10": -0.25, "r²SCAN": -0.31, "PBEsol": -0.22, "LDA": -0.22}, {"member": "-2%", "r²SCAN+rVV10": -0.13, "r²SCAN": -0.17, "PBEsol": -0.16, "LDA": -0.21}, {"member": "-1%", "r²SCAN+rVV10": -0.04, "r²SCAN": -0.05, "PBEsol": -0.15, "LDA": -0.35}, {"member": "0%", "r²SCAN+rVV10": -0.02, "r²SCAN": 0.03, "PBEsol": -0.34, "LDA": -1.17}, {"member": "1%", "note": "Its own record lists a doubt. The wurtzite phase's ions don't respond linearly to fields of ±1 MV/cm in r²SCAN+rVV10, so its linear values may hold only for much smaller ones. The wurtzite phase's ions don't respond linearly to strains of ±0.5% in r²SCAN+rVV10, so its linear values may hold only for much smaller ones.", "r²SCAN+rVV10": -1.12, "r²SCAN": 0.01, "PBEsol": 0.23, "LDA": 0.5}, {"member": "2%", "r²SCAN+rVV10": 0.95, "r²SCAN": 0.88, "PBEsol": 0.97, "LDA": 1.05}, {"member": "3%", "r²SCAN+rVV10": 1.1, "r²SCAN": 1.03, "PBEsol": 1.1, "LDA": 1.17}], "agreement": {"margin": 0.015, "all methods": {"on_each_member's_sign": {"agree": 5, "disagree": 2}, "on_each_pair's_order": {"agree": 11, "disagree": 9, "too_close_to_tell": 1}}, "r²SCAN against r²SCAN+rVV10": {"on_each_member's_sign": {"agree": 5, "disagree": 1, "too_close_to_tell": 1}, "on_each_pair's_order": {"agree": 18, "disagree": 3}, "mean_difference": 0.133, "mean_absolute_difference_as_percent_of_the_mean_size": 39.6, "mean_absolute_difference_in_changes_between_members_as_percent_of_their_mean_size": 42.4}, "PBEsol against r²SCAN+rVV10": {"on_each_member's_sign": {"agree": 6, "disagree": 1}, "on_each_pair's_order": {"agree": 13, "disagree": 7, "too_close_to_tell": 1}, "mean_difference": 0.134, "mean_absolute_difference_as_percent_of_the_mean_size": 51.5, "mean_absolute_difference_in_changes_between_members_as_percent_of_their_mean_size": 58.2}, "LDA against r²SCAN+rVV10": {"on_each_member's_sign": {"agree": 6, "disagree": 1}, "on_each_pair's_order": {"agree": 11, "disagree": 9, "too_close_to_tell": 1}, "mean_difference": 0.04, "mean_absolute_difference_as_percent_of_the_mean_size": 93.1, "mean_absolute_difference_in_changes_between_members_as_percent_of_their_mean_size": 101.2}}}, {"quantity": "the wurtzite phase's d33 with its plane clamped, in pm/V", "methods_and_checks": ["DFT, for one domain at 0 K, from structures that the learned potential PET-MAD proposed. Each functional has its own relaxations. This quantity wasn't checked against measurements in GaN."], "members": [{"member": "-3%", "r²SCAN+rVV10": -0.53, "r²SCAN": -0.67, "PBEsol": -0.5, "LDA": -0.47}, {"member": "-2%", "r²SCAN+rVV10": -0.29, "r²SCAN": -0.38, "PBEsol": -0.38, "LDA": -0.48}, {"member": "-1%", "r²SCAN+rVV10": -0.1, "r²SCAN": -0.12, "PBEsol": -0.37, "LDA": -0.88}, {"member": "0%", "r²SCAN+rVV10": -0.06, "r²SCAN": 0.07, "PBEsol": -0.95, "LDA": -3.83}, {"member": "1%", "note": "Its own record lists a doubt. The wurtzite phase's ions don't respond linearly to fields of ±1 MV/cm in r²SCAN+rVV10, so its linear values may hold only for much smaller ones. The wurtzite phase's ions don't respond linearly to strains of ±0.5% in r²SCAN+rVV10, so its linear values may hold only for much smaller ones.", "r²SCAN+rVV10": -3.79, "r²SCAN": 0.02, "PBEsol": 0.61, "LDA": 1.21}, {"member": "2%", "r²SCAN+rVV10": 2.33, "r²SCAN": 2.19, "PBEsol": 2.5, "LDA": 2.55}, {"member": "3%", "r²SCAN+rVV10": 2.82, "r²SCAN": 2.68, "PBEsol": 2.97, "LDA": 2.96}], "agreement": {"margin": 0.05, "all methods": {"on_each_member's_sign": {"agree": 5, "disagree": 2}, "on_each_pair's_order": {"agree": 11, "disagree": 9, "too_close_to_tell": 1}}, "r²SCAN against r²SCAN+rVV10": {"on_each_member's_sign": {"agree": 5, "disagree": 1, "too_close_to_tell": 1}, "on_each_pair's_order": {"agree": 16, "disagree": 3, "too_close_to_tell": 2}, "mean_difference": 0.487, "mean_absolute_difference_as_percent_of_the_mean_size": 45.1, "mean_absolute_difference_in_changes_between_members_as_percent_of_their_mean_size": 48.5}, "PBEsol against r²SCAN+rVV10": {"on_each_member's_sign": {"agree": 6, "disagree": 1}, "on_each_pair's_order": {"agree": 13, "disagree": 6, "too_close_to_tell": 2}, "mean_difference": 0.5, "mean_absolute_difference_as_percent_of_the_mean_size": 60.5, "mean_absolute_difference_in_changes_between_members_as_percent_of_their_mean_size": 65.9}, "LDA against r²SCAN+rVV10": {"on_each_member's_sign": {"agree": 6, "disagree": 1}, "on_each_pair's_order": {"agree": 11, "disagree": 8, "too_close_to_tell": 2}, "mean_difference": 0.0971, "mean_absolute_difference_as_percent_of_the_mean_size": 102.4, "mean_absolute_difference_in_changes_between_members_as_percent_of_their_mean_size": 111.1}}}, {"quantity": "the wurtzite phase's thickness coupling kt², in %", "methods_and_checks": ["DFT, for one domain at 0 K, from structures that the learned potential PET-MAD proposed. Each functional has its own relaxations. This quantity wasn't checked against measurements in GaN."], "members": [{"member": "-3%", "r²SCAN+rVV10": 0.1, "r²SCAN": 0.2, "PBEsol": 0.1, "LDA": 0.1}, {"member": "-2%", "r²SCAN+rVV10": 0.0, "r²SCAN": 0.1, "PBEsol": 0.1, "LDA": 0.1}, {"member": "-1%", "r²SCAN+rVV10": 0.0, "r²SCAN": 0.0, "PBEsol": 0.0, "LDA": 0.3}, {"member": "0%", "r²SCAN+rVV10": 0.0, "r²SCAN": 0.0, "PBEsol": 0.3, "LDA": 3.6}, {"member": "1%", "note": "Its own record lists a doubt. The wurtzite phase's ions don't respond linearly to fields of ±1 MV/cm in r²SCAN+rVV10, so its linear values may hold only for much smaller ones. The wurtzite phase's ions don't respond linearly to strains of ±0.5% in r²SCAN+rVV10, so its linear values may hold only for much smaller ones.", "r²SCAN+rVV10": 3.3, "r²SCAN": 0.0, "PBEsol": 0.1, "LDA": 0.6}, {"member": "2%", "r²SCAN+rVV10": 2.2, "r²SCAN": 1.9, "PBEsol": 2.3, "LDA": 2.6}, {"member": "3%", "r²SCAN+rVV10": 3.1, "r²SCAN": 2.7, "PBEsol": 3.1, "LDA": 3.4}], "agreement": {"margin": 0.15, "all methods": {"on_each_member's_sign": {"agree": 2, "disagree": 0, "too_close_to_tell": 5}, "on_each_pair's_order": {"agree": 7, "disagree": 8, "too_close_to_tell": 6}}, "r²SCAN against r²SCAN+rVV10": {"on_each_member's_sign": {"agree": 2, "disagree": 0, "too_close_to_tell": 5}, "on_each_pair's_order": {"agree": 9, "disagree": 3, "too_close_to_tell": 9}, "mean_difference": -0.543, "mean_absolute_difference_as_percent_of_the_mean_size": 48.3, "mean_absolute_difference_in_changes_between_members_as_percent_of_their_mean_size": 62.8}, "PBEsol against r²SCAN+rVV10": {"on_each_member's_sign": {"agree": 2, "disagree": 0, "too_close_to_tell": 5}, "on_each_pair's_order": {"agree": 9, "disagree": 3, "too_close_to_tell": 9}, "mean_difference": -0.386, "mean_absolute_difference_as_percent_of_the_mean_size": 42.5, "mean_absolute_difference_in_changes_between_members_as_percent_of_their_mean_size": 59.0}, "LDA against r²SCAN+rVV10": {"on_each_member's_sign": {"agree": 3, "disagree": 0, "too_close_to_tell": 4}, "on_each_pair's_order": {"agree": 10, "disagree": 5, "too_close_to_tell": 6}, "mean_difference": 0.286, "mean_absolute_difference_as_percent_of_the_mean_size": 85.1, "mean_absolute_difference_in_changes_between_members_as_percent_of_their_mean_size": 108.7}}}, {"quantity": "the wurtzite phase's C33, in GPa", "methods_and_checks": ["DFT, for one domain at 0 K, from structures that the learned potential PET-MAD proposed. Each functional has its own relaxations. Against measurements, the stiffness of stress-free cells in r²SCAN+rVV10 had errors of −2 to +5% (5 values) in GaN."], "members": [{"member": "-3%", "r²SCAN+rVV10": 466.0, "r²SCAN": 459.0, "PBEsol": 444.0, "LDA": 468.0}, {"member": "-2%", "r²SCAN+rVV10": 445.0, "r²SCAN": 441.0, "PBEsol": 420.0, "LDA": 439.0}, {"member": "-1%", "r²SCAN+rVV10": 423.0, "r²SCAN": 421.0, "PBEsol": 394.0, "LDA": 399.0}, {"member": "0%", "r²SCAN+rVV10": 396.0, "r²SCAN": 399.0, "PBEsol": 354.0, "LDA": 305.0}, {"member": "1%", "note": "Its own record lists a doubt. The wurtzite phase's ions don't respond linearly to fields of ±1 MV/cm in r²SCAN+rVV10, so its linear values may hold only for much smaller ones. The wurtzite phase's ions don't respond linearly to strains of ±0.5% in r²SCAN+rVV10, so its linear values may hold only for much smaller ones.", "r²SCAN+rVV10": 296.0, "r²SCAN": 371.0, "PBEsol": 371.0, "LDA": 411.0}, {"member": "2%", "r²SCAN+rVV10": 408.0, "r²SCAN": 404.0, "PBEsol": 389.0, "LDA": 414.0}, {"member": "3%", "r²SCAN+rVV10": 389.0, "r²SCAN": 385.0, "PBEsol": 370.0, "LDA": 394.0}], "agreement": {"margin": 1.5, "all methods": {"on_each_member's_sign": {"agree": 7, "disagree": 0}, "on_each_pair's_order": {"agree": 16, "disagree": 5}}, "r²SCAN against r²SCAN+rVV10": {"on_each_member's_sign": {"agree": 7, "disagree": 0}, "on_each_pair's_order": {"agree": 21, "disagree": 0}, "mean_difference": 8.14, "mean_absolute_difference_as_percent_of_the_mean_size": 3.5, "mean_absolute_difference_in_changes_between_members_as_percent_of_their_mean_size": 40.4}, "PBEsol against r²SCAN+rVV10": {"on_each_member's_sign": {"agree": 7, "disagree": 0}, "on_each_pair's_order": {"agree": 18, "disagree": 2, "too_close_to_tell": 1}, "mean_difference": -11.6, "mean_absolute_difference_as_percent_of_the_mean_size": 8.2, "mean_absolute_difference_in_changes_between_members_as_percent_of_their_mean_size": 58.1}, "LDA against r²SCAN+rVV10": {"on_each_member's_sign": {"agree": 7, "disagree": 0}, "on_each_pair's_order": {"agree": 16, "disagree": 5}, "mean_difference": 1.0, "mean_absolute_difference_as_percent_of_the_mean_size": 8.8, "mean_absolute_difference_in_changes_between_members_as_percent_of_their_mean_size": 106.2}}}]}